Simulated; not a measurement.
{"formula": "Ba2BiRuO6", "space_group": "Fm-3m", "property": "effective masses", "method": {"name": "r²SCAN without spin–orbit coupling or phonons, as the bare bands' conductivity masses, averaged over each edge's carriers at 300 K", "program": "The DFT code and BoltzTraP2 26.3.1", "known_error": "We have no test on magnets, whose masses depend strongly on the functional."}, "notes": ["The distance to the next band is the least at one k-point, among the states within 0.1 eV of the edge.", "The masses are averaged over magnetic domains.", "Spin–orbit coupling on its heavy atoms can change the masses markedly.", "The moments are held in their order, which a real crystal may have lost at 300 K. Another order, even of nearly the same energy, can halve or double a heavy mass.", "The remaining notes are on the crystal's structure and ground state.", "With spin–orbit coupling a gap in r²SCAN is usually too narrow, so it needn't be nearer the real one than the gap without.", "The magnetic orders were compared without spin–orbit coupling, which is strong on Ru, and can change which is lowest.", "r²SCAN can choose the wrong magnetic order, or give one to a crystal that really has none."], "caution": "Some of these results are doubtful; see the notes after them.", "structure": {"cell": {"a": 8.487}, "sites": [["Ba", "8c", 0.25, 0.25, 0.25], ["Bi", "4a", 0, 0, 0], ["Ru", "4b", 0.5, 0.5, 0.5], ["O", "24e", 0.2691, 0, 0]], "relaxed_in": "r²SCAN", "starting_structure": "a calculated one from the Alexandria database"}, "values": {"electron_mass_mₑ": 3.0, "electron_density_of_states_mass_mₑ": 3.8, "effective_density_of_conduction_states_at_300_K_per_cm3": 1.8e+20, "distance_to_the_next_conduction_band_of_its_spin_eV": 0.05, "hole_mass_mₑ": 0.25, "hole_density_of_states_mass_mₑ": 0.53, "effective_density_of_valence_states_at_300_K_per_cm3": 9.6e+18, "distance_to_the_next_valence_band_of_its_spin_eV": 0.01}, "ground_state": {"method": "r²SCAN", "program": "dft", "energy_above_hull_meV_per_atom": 0, "magnetic_order": "antiferromagnetic"}, "notes_on_the_results": {"notes": ["The gap of these bands, 0.82 eV, is well under HSE06's, 1.49, so a light band's mass is probably too light.", "The magnetic cell is twice as large as the crystal's primitive cell. That folds the bands, so the next band can be the same one, brought from another wavevector.", "The remaining notes are on the crystal's structure and ground state.", "Without a U, the gap in r²SCAN of a compound with moments on an open d shell can be several times too narrow."]}, "run_times": {"this_property": ["r²SCAN single point with band energies, 6 runs (20 atoms, 108 k-points, spin-polarised): from 15 s (bands at 30 k-points) to 53 s (bands at 320 k-points) on 16 vCPUs (AMD EPYC), summing to 3.4 min.", "BoltzTraP2, band interpolation and Boltzmann transport (20 atoms, 10 bands, 510 irreducible k-points): 18 s on 4 vCPUs (Intel Xeon).", "Together these used 55 vCPU-minutes."]}}